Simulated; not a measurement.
{"formula": "HfZr2Si2", "space_group": "P4/mbm", "property": "optical response and colour of a metal", "method": {"name": "r²SCAN", "program": "dft", "known_error": "In our tests on 21 metals, its reflectance near 633 nm missed the measured one by 4 percentage points in the median, but by 19 to 28 in copper, TiN and AuAl₂, and in an earlier test by 38 in VN."}, "notes": ["The spectrum is that of independent particles, without local fields or spin–orbit coupling. The free electrons' damping isn't calculated, but taken as 0.1 eV. The transitions between bands are smeared by 0.1 eV, and their lifetimes, which would smooth peaks and dips, are left out.", "A reflectance is a flat surface's at normal incidence, and the colour is that of its mirror reflection in daylight. They and ε are means over polarisations. The film is free-standing and has that mean ε, and the sunlight is AM1.5G. The sphere is far smaller than the wavelength, and a value for a range is a mean over photon energy.", "The lowest plasmon is taken as the first energy at which ε₁ rises through zero with an ε₂ under 2, or under 5 if that zero is sharp. The strongest peak of energy loss can lie far higher. Over 8 eV ε₁ often grazes zero, so the plasmon can be many eV wide, and another zero could have counted. Its energy hasn't been tested against measurement."], "values": {"unscreened_plasma_energy_of_free_electrons_eV": 3.37, "least_unscreened_plasma_energy_over_polarisations_eV": 3.13, "polarisation_of_plasmon_and_onset": "along c", "lowest_plasmon_eV": 17.8, "interband_onset_eV": null, "reflectance_percent": {"450 nm": 42, "550 nm": 48, "633 nm": 51, "650 nm": 50}, "permittivity_at_633_nm": {"ε1": 5.2, "ε2": 20}, "interband_ε2": {"0.5 eV": 55, "0.75 eV": 40, "1 eV": 24, "1.25 eV": 19, "1.5 eV": 19, "2 eV": 19, "3 eV": 13, "5 eV": 12}, "colour_CIELAB": {"L*": 75, "a*": 0, "b*": 6, "C*": 6}, "sunlight_absorbed_by_an_opaque_piece_percent": 48, "daylight_through_a_10_nm_film_percent": 26, "width_of_hyperbolic_range_eV": 0.0, "absorption_of_a_small_sphere_in_water_um2_per_um3": {"400 to 700 nm": 14, "700 to 1350 nm": 6.1}, "mean_interband_ε2_from_800_to_2500_nm": 29}, "structure": {"cell": {"a": 7.056, "c": 3.712}, "sites": [["Hf", "2a", 0, 0, 0], ["Zr", "4h", 0.1731, 0.6731, 0.5], ["Si", "4g", 0.3767, 0.8767, 0]], "relaxed_in": "r²SCAN", "starting_structure": "a calculated one from the Open Quantum Materials Database"}, "ground_state": {"method": "r²SCAN", "program": "dft", "energy_above_hull_meV_per_atom": 0, "magnetic_order": "none"}, "notes_on_the_results": {"notes": ["The free electrons' plasma energy is 3.37 eV (3.1 across c and 3.8 along c). The plasmon is given for light polarised along c, where the crystal conducts best. That polarisation's ε₁ first rises through zero at 1.18 eV, but with an ε₂ of 15 that is too damped to count as a plasmon. The lowest zero that is sharp, or has little loss, is the plasmon at 17.80 eV.", "For light polarised along c, the ε₂ of the transitions between bands is already over 1 at 0.3 eV, the lowest energy that is looked at, so no onset is given. A clear window, in which it stays under 1 just above the plasmon, is looked for only where the plasmon lies under 5 eV.", "The absorption of a small sphere of it in water has no strong, clear peak between 0.5 and 5 eV, but rises to 42 μm² per μm³ by 5 eV. The sphere's plasmon needs ε₁ near −3.5 and a small ε₂.", "From 5.31 eV to 6.57 eV, ε₁ is negative for one polarisation and positive for another, and that is the widest of several such stretches. But to count as hyperbolic it has to be larger in size than ε₂ in both, and no such range is 0.05 eV wide. Within that stretch it comes nearest at 5.85 eV, where ε is 1.3 + 8.4i across c and −1.5 + 10i along c."]}, "run_times": {"this_property": ["r²SCAN single point with independent-particle optics (10 atoms, 288 k-points, 72-point k-mesh for the optics, 145 bands, k·p interpolation between the k-points): 60 s on 4 vCPUs (AMD EPYC)."]}}